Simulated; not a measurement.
{"material": "amorphous P₀.₆Mg₀.₄O₁.₆₃N₀.₁₈ on 4H-SiC", "family": "amorphous insulators on GaN and silicon carbide", "design": {"channel": "4H-SiC", "host": "P", "guest": "Mg", "share": 0.4, "nitrogen": 0.1}, "what": "one periodic stack of amorphous P₀.₆Mg₀.₄O₁.₆₃N₀.₁₈ and 4H-SiC(0001), with two interfaces", "formula": "Mg16C120H24N8O76P24Si120", "method": "Quenched from the melt with the learned potential PET-MAD, and partly relaxed in r²SCAN with the channel's inner planes held. The barriers use this stack's line-up, HSE06 edges for the channel, and dielectric-dependent PBE0 edges for the vibrating glass. The channel is two mirrored halves, whose backs are capped with hydrogen and face each other across a gap.", "check_against_measurements": {"summary": "Barriers for holes were compared with 18 photoemission values from three groups, mostly of simple oxides on GaN. A change of insulator within one group's values was 0.63 eV off, against 1.03 eV for predicting no change, but among the metal oxides alone it was hardly better than predicting no change. Barriers for electrons failed the same check (1.6 eV off, no better than no change), and oxynitrides, the interface's own dipole and the other properties are unchecked.", "properties": {"barrier for holes": {"bar": "missed, with an error in a change of 0.63 eV, where 0.5 was allowed and predicting no change gives 1.03", "least_change_taken_as_resolved": "0.65 eV"}}, "failed": {"barrier for electrons": "an error in a change of 1.63 eV, against a bar of 0.50 and 1.60 for predicting no change"}}, "known_limit": "Against 12 measured cases on GaN and SiC, ten of this method's conduction edges were within about 0.8 eV, as often high as low. MgO's was about 3 eV too low, and that of an oxide of Al and Ti 1.5 eV too high. So a change in the barrier for electrons between insulators was no better than predicting none.", "caveats": ["By our own rule, a cell is partly crystallised if its cations' strongest Bragg peak is over half a perfect crystal's. Glassy ones have 0.15 to 0.4 of it, and some lie between.", "The hybrid's gaps of these glasses can miss those of real films by about 2 eV either way. Silica's is 9.9 eV against a measured 8.9 (Afanas'ev and Stesmans, 2000), and MgO's barriers on GaN are 2.3 eV for holes and 0.1 for electrons, against a measured 1.2 and 2.8 (Supardan and colleagues, 2019)."], "quench_ps": 14.1, "partly_crystallised": false, "strongest_bragg_peak_of_the_cations": 0.219, "barriers_ev": {"electrons": 3.521, "holes": 2.058}, "r2scan_gap_at_one_k_point_ev": 0.006, "largest_force_left_ev_angstrom": 0.511, "structure_from_learned_potential": {"lattice_angstrom": [[9.228, 5.328, 0.0], [-9.228, 5.328, 0.0], [0.0, 0.0, 46.769]], "sites_fractional": [["Si", 0.0006, 0.5029, 0.5871], ["Si", 0.1666, 0.833, 0.5885], ["Si", 0.0072, 0.0026, 0.586], ["Si", 0.1755, 0.3424, 0.5854], ["Si", 0.3349, 0.6693, 0.5833], ["Si", 0.3393, 0.176, 0.5881], ["Si", 0.5019, 0.5052, 0.584], ["Si", 0.6714, 0.839, 0.5847], ["Si", 0.5061, 0.005, 0.5847], ["Si", 0.6735, 0.3403, 0.5875], ["Si", 0.8343, 0.6653, 0.5871], ["Si", 0.8351, 0.1683, 0.5826], ["C", 0.1685, 0.6691, 0.5725], ["C", 0.3369, 0.0046, 0.575], ["C", 0.1717, 0.1716, 0.5731], ["C", 0.337, 0.5045, 0.5701], ["C", 0.5036, 0.8374, 0.5719], ["C", 0.5041, 0.3383, 0.573], ["C", 0.6693, 0.6717, 0.5729], ["C", 0.8386, 0.0023, 0.572], ["C", 0.6695, 0.1703, 0.5717], ["C", 0.8366, 0.5024, 0.5719], ["C", 0.0022, 0.8351, 0.573], ["C", 0.0031, 0.3348, 0.5728], ["Si", 0.166, 0.667, 0.5324], ["Si", 0.3335, 0.0009, 0.5331], ["Si", 0.1678, 0.1674, 0.5325], ["Si", 0.3335, 0.5002, 0.5309], ["Si", 0.5004, 0.8339, 0.5315], ["Si", 0.5006, 0.3339, 0.5325], ["Si", 0.6674, 0.6675, 0.5321], ["Si", 0.8346, 0.9999, 0.5316], ["Si", 0.6669, 0.1678, 0.5316], ["Si", 0.834, 0.5005, 0.5324], ["Si", 0.0004, 0.8332, 0.5327], ["Si", 0.0005, 0.3339, 0.5321], ["C", 0.1667, 0.5, 0.5188], ["C", 0.3333, 0.8333, 0.5188], ["C", 0.1667, 1.0, 0.5188], ["C", 0.3333, 0.3333, 0.5188], ["C", 0.5, 0.6667, 0.5188], ["C", 0.5, 0.1667, 0.5188], ["C", 0.6667, 0.5, 0.5188], ["C", 0.8333, 0.8333, 0.5188], ["C", 0.6667, 1.0, 0.5188], ["C", 0.8333, 0.3333, 0.5188], ["C", 0.0, 0.6667, 0.5188], ["C", 0.0, 0.1667, 0.5188], ["Si", 0.1667, 0.5, 0.4783], ["Si", 0.3333, 0.8333, 0.4783], ["Si", 0.1667, 1.0, 0.4783], ["Si", 0.3333, 0.3333, 0.4783], ["Si", 0.5, 0.6667, 0.4783], ["Si", 0.5, 0.1667, 0.4783], ["Si", 0.6667, 0.5, 0.4783], ["Si", 0.8333, 0.8333, 0.4783], ["Si", 0.6667, 1.0, 0.4783], ["Si", 0.8333, 0.3333, 0.4783], ["Si", 0.0, 0.6667, 0.4783], ["Si", 0.0, 0.1667, 0.4783], ["C", 0.1667, 0.6667, 0.4648], ["C", 0.3333, 0.0, 0.4648], ["C", 0.1667, 0.1667, 0.4648], ["C", 0.3333, 0.5, 0.4648], ["C", 0.5, 0.8333, 0.4648], ["C", 0.5, 0.3333, 0.4648], ["C", 0.6667, 0.6667, 0.4648], ["C", 0.8333, 0.0, 0.4648], ["C", 0.6667, 0.1667, 0.4648], ["C", 0.8333, 0.5, 0.4648], ["C", 0.0, 0.8333, 0.4648], ["C", 0.0, 0.3333, 0.4648], ["Si", 0.1667, 0.6667, 0.4244], ["Si", 0.3333, 0.0, 0.4244], ["Si", 0.1667, 0.1667, 0.4244], ["Si", 0.3333, 0.5, 0.4244], ["Si", 0.5, 0.8333, 0.4244], ["Si", 0.5, 0.3333, 0.4244], ["Si", 0.6667, 0.6667, 0.4244], ["Si", 0.8333, 0.0, 0.4244], ["Si", 0.6667, 0.1667, 0.4244], ["Si", 0.8333, 0.5, 0.4244], ["Si", 0.0, 0.8333, 0.4244], ["Si", 0.0, 0.3333, 0.4244], ["C", 1.0, 0.5, 0.4111], ["C", 0.1667, 0.8333, 0.4111], ["C", 0.0, 0.0, 0.4111], ["C", 0.1667, 0.3333, 0.4111], ["C", 0.3333, 0.6667, 0.4111], ["C", 0.3333, 0.1667, 0.4111], ["C", 0.5, 0.5, 0.4111], ["C", 0.6667, 0.8333, 0.4111], ["C", 0.5, 1.0, 0.4111], ["C", 0.6667, 0.3333, 0.4111], ["C", 0.8333, 0.6667, 0.4111], ["C", 0.8333, 0.1667, 0.4111], ["Si", 1.0, 0.5, 0.3706], ["Si", 0.1667, 0.8333, 0.3706], ["Si", 0.0, 0.0, 0.3706], ["Si", 0.1667, 0.3333, 0.3706], ["Si", 0.3333, 0.6667, 0.3706], ["Si", 0.3333, 0.1667, 0.3706], ["Si", 0.5, 0.5, 0.3706], ["Si", 0.6667, 0.8333, 0.3706], ["Si", 0.5, 1.0, 0.3706], ["Si", 0.6667, 0.3333, 0.3706], ["Si", 0.8333, 0.6667, 0.3706], ["Si", 0.8333, 0.1667, 0.3706], ["C", 0.1667, 0.6667, 0.3571], ["C", 0.3333, 0.0, 0.3571], ["C", 0.1667, 0.1667, 0.3571], ["C", 0.3333, 0.5, 0.3571], ["C", 0.5, 0.8333, 0.3571], ["C", 0.5, 0.3333, 0.3571], ["C", 0.6667, 0.6667, 0.3571], ["C", 0.8333, 0.0, 0.3571], ["C", 0.6667, 0.1667, 0.3571], ["C", 0.8333, 0.5, 0.3571], ["C", 0.0, 0.8333, 0.3571], ["C", 0.0, 0.3333, 0.3571], ["H", 0.1667, 0.6667, 0.3342], ["H", 0.3333, 0.0, 0.3342], ["H", 0.1667, 0.1667, 0.3342], ["H", 0.3333, 0.5, 0.3342], ["H", 0.5, 0.8333, 0.3342], ["H", 0.5, 0.3333, 0.3342], ["H", 0.6667, 0.6667, 0.3342], ["H", 0.8333, 0.0, 0.3342], ["H", 0.6667, 0.1667, 0.3342], ["H", 0.8333, 0.5, 0.3342], ["H", 0.0, 0.8333, 0.3342], ["H", 0.0, 0.3333, 0.3342], ["Si", 0.9974, 0.4991, 0.9988], ["Si", 0.1656, 0.8295, 0.9992], ["Si", 0.9906, 0.9956, 0.9987], ["Si", 0.1664, 0.3386, 0.9992], ["Si", 0.3293, 0.6632, 0.9986], ["Si", 0.3238, 0.1588, 0.9981], ["Si", 0.5042, 0.4995, 0.0015], ["Si", 0.6705, 0.8423, 0.9982], ["Si", 0.4985, 0.004, 0.9986], ["Si", 0.6655, 0.3324, 0.0014], ["Si", 0.8321, 0.6637, 0.001], ["Si", 0.8329, 0.1743, 0.0002], ["C", 0.1662, 0.6638, 0.0137], ["C", 0.3298, 0.9992, 0.0134], ["C", 0.1602, 0.1655, 0.0114], ["C", 0.3362, 0.5005, 0.0128], ["C", 0.4986, 0.8324, 0.0112], ["C", 0.4943, 0.3278, 0.0133], ["C", 0.6678, 0.6717, 0.0132], ["C", 0.8318, 0.003, 0.0135], ["C", 0.6643, 0.1679, 0.0144], ["C", 0.8315, 0.4992, 0.0145], ["C", 0.9972, 0.8329, 0.0128], ["C", 0.0028, 0.3371, 0.0141], ["Si", 0.1669, 0.6661, 0.0535], ["Si", 0.333, 0.0002, 0.0533], ["Si", 0.165, 0.1661, 0.0529], ["Si", 0.3335, 0.5003, 0.0536], ["Si", 0.4996, 0.833, 0.0527], ["Si", 0.4983, 0.3312, 0.0537], ["Si", 0.6671, 0.6684, 0.0537], ["Si", 0.8331, 0.0003, 0.0536], ["Si", 0.6661, 0.167, 0.0539], ["Si", 0.8337, 0.4998, 0.0541], ["Si", 0.9996, 0.8334, 0.0534], ["Si", 0.0009, 0.3343, 0.0537], ["C", 0.1667, 0.5, 0.0672], ["C", 0.3333, 0.8333, 0.0672], ["C", 0.1667, 1.0, 0.0672], ["C", 0.3333, 0.3333, 0.0672], ["C", 0.5, 0.6667, 0.0672], ["C", 0.5, 0.1667, 0.0672], ["C", 0.6667, 0.5, 0.0672], ["C", 0.8333, 0.8333, 0.0672], ["C", 0.6667, 1.0, 0.0672], ["C", 0.8333, 0.3333, 0.0672], ["C", 0.0, 0.6667, 0.0672], ["C", 0.0, 0.1667, 0.0672], ["Si", 0.1667, 0.5, 0.1077], ["Si", 0.3333, 0.8333, 0.1077], ["Si", 0.1667, 1.0, 0.1077], ["Si", 0.3333, 0.3333, 0.1077], ["Si", 0.5, 0.6667, 0.1077], ["Si", 0.5, 0.1667, 0.1077], ["Si", 0.6667, 0.5, 0.1077], ["Si", 0.8333, 0.8333, 0.1077], ["Si", 0.6667, 1.0, 0.1077], ["Si", 0.8333, 0.3333, 0.1077], ["Si", 0.0, 0.6667, 0.1077], ["Si", 0.0, 0.1667, 0.1077], ["C", 0.1667, 0.6667, 0.1212], ["C", 0.3333, 0.0, 0.1212], ["C", 0.1667, 0.1667, 0.1212], ["C", 0.3333, 0.5, 0.1212], ["C", 0.5, 0.8333, 0.1212], ["C", 0.5, 0.3333, 0.1212], ["C", 0.6667, 0.6667, 0.1212], ["C", 0.8333, 0.0, 0.1212], ["C", 0.6667, 0.1667, 0.1212], ["C", 0.8333, 0.5, 0.1212], ["C", 0.0, 0.8333, 0.1212], ["C", 0.0, 0.3333, 0.1212], ["Si", 0.1667, 0.6667, 0.1615], ["Si", 0.3333, 0.0, 0.1615], ["Si", 0.1667, 0.1667, 0.1615], ["Si", 0.3333, 0.5, 0.1615], ["Si", 0.5, 0.8333, 0.1615], ["Si", 0.5, 0.3333, 0.1615], ["Si", 0.6667, 0.6667, 0.1615], ["Si", 0.8333, 0.0, 0.1615], ["Si", 0.6667, 0.1667, 0.1615], ["Si", 0.8333, 0.5, 0.1615], ["Si", 0.0, 0.8333, 0.1615], ["Si", 0.0, 0.3333, 0.1615], ["C", 1.0, 0.5, 0.1749], ["C", 0.1667, 0.8333, 0.1749], ["C", 0.0, 0.0, 0.1749], ["C", 0.1667, 0.3333, 0.1749], ["C", 0.3333, 0.6667, 0.1749], ["C", 0.3333, 0.1667, 0.1749], ["C", 0.5, 0.5, 0.1749], ["C", 0.6667, 0.8333, 0.1749], ["C", 0.5, 1.0, 0.1749], ["C", 0.6667, 0.3333, 0.1749], ["C", 0.8333, 0.6667, 0.1749], ["C", 0.8333, 0.1667, 0.1749], ["Si", 1.0, 0.5, 0.2153], ["Si", 0.1667, 0.8333, 0.2153], ["Si", 0.0, 0.0, 0.2153], ["Si", 0.1667, 0.3333, 0.2153], ["Si", 0.3333, 0.6667, 0.2153], ["Si", 0.3333, 0.1667, 0.2153], ["Si", 0.5, 0.5, 0.2153], ["Si", 0.6667, 0.8333, 0.2153], ["Si", 0.5, 1.0, 0.2153], ["Si", 0.6667, 0.3333, 0.2153], ["Si", 0.8333, 0.6667, 0.2153], ["Si", 0.8333, 0.1667, 0.2153], ["C", 0.1667, 0.6667, 0.2288], ["C", 0.3333, 0.0, 0.2288], ["C", 0.1667, 0.1667, 0.2288], ["C", 0.3333, 0.5, 0.2288], ["C", 0.5, 0.8333, 0.2288], ["C", 0.5, 0.3333, 0.2288], ["C", 0.6667, 0.6667, 0.2288], ["C", 0.8333, 0.0, 0.2288], ["C", 0.6667, 0.1667, 0.2288], ["C", 0.8333, 0.5, 0.2288], ["C", 0.0, 0.8333, 0.2288], ["C", 0.0, 0.3333, 0.2288], ["H", 0.1667, 0.6667, 0.2517], ["H", 0.3333, 0.0, 0.2517], ["H", 0.1667, 0.1667, 0.2517], ["H", 0.3333, 0.5, 0.2517], ["H", 0.5, 0.8333, 0.2517], ["H", 0.5, 0.3333, 0.2517], ["H", 0.6667, 0.6667, 0.2517], ["H", 0.8333, 0.0, 0.2517], ["H", 0.6667, 0.1667, 0.2517], ["H", 0.8333, 0.5, 0.2517], ["H", 0.0, 0.8333, 0.2517], ["H", 0.0, 0.3333, 0.2517], ["P", 0.628, 0.991, 0.8729], ["O", 0.6762, 0.0254, 0.6646], ["O", 0.1945, 0.218, 0.921], ["O", 0.1536, 0.9661, 0.9231], ["O", 0.2158, 0.8825, 0.7161], ["P", 0.7958, 0.428, 0.7407], ["O", 0.4939, 0.8975, 0.8542], ["P", 0.1875, 0.8686, 0.9015], ["O", 0.9443, 0.8494, 0.6643], ["N", 0.8908, 0.0435, 0.739], ["P", 0.0506, 0.1709, 0.7489], ["Mg", 0.5297, 0.4356, 0.8892], ["O", 0.038, 0.4281, 0.8067], ["O", 0.1429, 0.4939, 0.9233], ["O", 0.3393, 0.1977, 0.6225], ["O", 0.6976, 0.8689, 0.9624], ["Mg", 0.5833, 0.5453, 0.7393], ["O", 0.9993, 0.4915, 0.621], ["O", 0.0659, 0.835, 0.7674], ["O", 0.5855, 0.5157, 0.6777], ["N", 0.3142, 0.3116, 0.6713], ["O", 0.3896, 0.5114, 0.9254], ["O", 0.6634, 0.2689, 0.7451], ["O", 0.3066, 0.8502, 0.9153], ["N", 0.8584, 0.8885, 0.787], ["O", 0.6393, 0.2918, 0.7976], ["O", 0.4806, 0.5168, 0.6193], ["P", 0.2623, 0.7715, 0.7109], ["P", 0.9402, 0.0034, 0.8153], ["Mg", 0.9373, 0.2983, 0.9343], ["O", 0.9001, 0.5395, 0.6734], ["O", 0.5354, 0.4985, 0.9668], ["O", 0.5063, 0.0184, 0.9656], ["Mg", 0.0538, 0.8084, 0.85], ["O", 0.34, 0.7545, 0.7377], ["O", 0.9185, 0.68, 0.81], ["Mg", 0.4561, 0.8958, 0.7711], ["O", 0.4075, 0.5054, 0.7135], ["O", 0.0838, 0.2951, 0.7278], ["P", 0.7612, 0.7983, 0.8847], ["O", 0.6329, 0.3197, 0.8762], ["Mg", 0.9268, 0.1731, 0.7001], ["N", 0.4811, 0.1907, 0.668], ["P", 0.6815, 0.011, 0.6331], ["O", 0.0439, 0.2264, 0.7806], ["Mg", 0.2389, 0.5156, 0.7321], ["O", 0.313, 0.6372, 0.9629], ["O", 0.6005, 0.0091, 0.903], ["P", 0.3459, 0.1943, 0.6576], ["P", 0.9835, 0.4886, 0.6921], ["O", 0.8056, 0.6353, 0.9656], ["P", 0.7682, 0.3144, 0.872], ["O", 0.8698, 0.3432, 0.8976], ["P", 0.4277, 0.4646, 0.6829], ["O", 0.6576, 0.9451, 0.7694], ["O", 0.54, 0.0043, 0.6208], ["P", 0.351, 0.7508, 0.8356], ["O", 0.6975, 0.7607, 0.7432], ["O", 0.3519, 0.6611, 0.6187], ["O", 0.8946, 0.4811, 0.7656], ["O", 0.2138, 0.9426, 0.8731], ["Mg", 0.1238, 0.6635, 0.9405], ["O", 0.2051, 0.7112, 0.8498], ["N", 0.1991, 0.3787, 0.6216], ["O", 0.1824, 0.3662, 0.9639], ["P", 0.0272, 0.0018, 0.6546], ["Mg", 0.8594, 0.4469, 0.8071], ["O", 0.7476, 0.526, 0.7284], ["Mg", 0.0702, 0.5273, 0.8767], ["O", 0.8717, 0.4237, 0.8496], ["O", 0.6813, 0.8752, 0.6209], ["O", 0.3977, 0.4082, 0.8584], ["O", 0.1575, 0.815, 0.9661], ["O", 0.4105, 0.1741, 0.9166], ["P", 0.836, 0.9515, 0.9418], ["O", 0.6676, 0.3597, 0.966], ["O", 0.8705, 0.3851, 0.7159], ["P", 0.5494, 0.2519, 0.7709], ["O", 0.496, 0.354, 0.7619], ["Mg", 0.9838, 0.7032, 0.6453], ["O", 0.1682, 0.1335, 0.7488], ["O", 0.8191, 0.1488, 0.6197], ["O", 0.6273, 0.6571, 0.8822], ["O", 0.3612, 0.8169, 0.6847], ["P", 0.1439, 0.3907, 0.7949], ["Mg", 0.668, 0.4088, 0.6578], ["P", 0.2648, 0.1362, 0.9295], ["O", 0.9918, 0.3622, 0.6776], ["O", 0.3672, 0.8266, 0.8074], ["O", 0.9851, 0.1088, 0.6662], ["O", 0.7338, 0.9258, 0.8717], ["Mg", 0.2324, 0.9981, 0.749], ["O", 0.2453, 0.4849, 0.7719], ["Mg", 0.4739, 0.0345, 0.9273], ["O", 0.1748, 0.433, 0.8659], ["P", 0.2658, 0.4979, 0.9414], ["O", 0.4338, 0.0875, 0.7671], ["O", 0.8014, 0.829, 0.9187], ["P", 0.3042, 0.4656, 0.8478], ["P", 0.343, 0.5196, 0.6311], ["O", 0.3782, 0.5635, 0.6631], ["O", 0.8343, 0.1929, 0.9673], ["O", 0.0569, 0.7088, 0.9007], ["P", 0.6693, 0.4967, 0.9531], ["O", 0.1581, 0.8233, 0.6222], ["N", 0.1317, 0.6015, 0.7059], ["P", 0.9772, 0.82, 0.793], ["O", 0.6727, 0.3318, 0.621], ["O", 0.7206, 0.1478, 0.8589], ["Mg", 0.4707, 0.0039, 0.6694], ["O", 0.2975, 0.1442, 0.9637], ["O", 0.2299, 0.3613, 0.8183], ["Mg", 0.0054, 0.3281, 0.6387], ["O", 0.8929, 0.8215, 0.869], ["O", 0.9615, 0.9732, 0.9631], ["O", 0.8747, 0.0825, 0.925], ["N", 0.0567, 0.9499, 0.8177], ["O", 0.0159, 0.0163, 0.621], ["O", 0.6681, 0.4954, 0.922], ["N", 0.391, 0.6285, 0.8357], ["P", 0.7664, 0.906, 0.758], ["O", 0.1907, 0.0484, 0.6617], ["O", 0.9901, 0.4974, 0.9649], ["O", 0.8204, 0.6507, 0.6206]]}, "structure_after_r2scan": {"lattice_angstrom": [[9.228, 5.328, 0.0], [-9.228, 5.328, 0.0], [0.0, 0.0, 46.769]], "sites_fractional": [["Si", 0.0003, 0.5025, 0.5866], ["Si", 0.1685, 0.8313, 0.5879], ["Si", 0.0036, 0.9974, 0.5864], ["Si", 0.1722, 0.3371, 0.5857], ["Si", 0.3338, 0.6656, 0.584], ["Si", 0.3369, 0.1701, 0.5874], ["Si", 0.4992, 0.5005, 0.5842], ["Si", 0.6696, 0.8362, 0.585], ["Si", 0.5041, 0.0014, 0.5848], ["Si", 0.6702, 0.3353, 0.5875], ["Si", 0.8327, 0.6599, 0.5876], ["Si", 0.8324, 0.1645, 0.5831], ["C", 0.1687, 0.6667, 0.5724], ["C", 0.3364, 0.0021, 0.5744], ["C", 0.1688, 0.1668, 0.5735], ["C", 0.3349, 0.5008, 0.5705], ["C", 0.5014, 0.8335, 0.5723], ["C", 0.5017, 0.3345, 0.5731], ["C", 0.6682, 0.6683, 0.5737], ["C", 0.8371, 0.9996, 0.5722], ["C", 0.6678, 0.1671, 0.5719], ["C", 0.8345, 0.4987, 0.5719], ["C", 0.0002, 0.8308, 0.5735], ["C", 0.0008, 0.3322, 0.5735], ["Si", 0.1664, 0.6666, 0.5323], ["Si", 0.3337, 0.0005, 0.5329], ["Si", 0.1672, 0.1666, 0.5326], ["Si", 0.3332, 0.4997, 0.5312], ["Si", 0.4999, 0.8331, 0.5317], ["Si", 0.5003, 0.3334, 0.5325], ["Si", 0.6673, 0.6671, 0.5324], ["Si", 0.8343, 0.9995, 0.5318], ["Si", 0.6667, 0.1674, 0.5318], ["Si", 0.8337, 0.4999, 0.5324], ["Si", 0.9999, 0.8322, 0.5329], ["Si", 1.0, 0.3332, 0.5323], ["C", 0.1667, 0.5, 0.5188], ["C", 0.3333, 0.8333, 0.5188], ["C", 0.1667, 1.0, 0.5188], ["C", 0.3333, 0.3333, 0.5188], ["C", 0.5, 0.6667, 0.5188], ["C", 0.5, 0.1667, 0.5188], ["C", 0.6667, 0.5, 0.5188], ["C", 0.8333, 0.8333, 0.5188], ["C", 0.6667, 1.0, 0.5188], ["C", 0.8333, 0.3333, 0.5188], ["C", 0.0, 0.6667, 0.5188], ["C", 0.0, 0.1667, 0.5188], ["Si", 0.1667, 0.5, 0.4783], ["Si", 0.3333, 0.8333, 0.4783], ["Si", 0.1667, 1.0, 0.4783], ["Si", 0.3333, 0.3333, 0.4783], ["Si", 0.5, 0.6667, 0.4783], ["Si", 0.5, 0.1667, 0.4783], ["Si", 0.6667, 0.5, 0.4783], ["Si", 0.8333, 0.8333, 0.4783], ["Si", 0.6667, 1.0, 0.4783], ["Si", 0.8333, 0.3333, 0.4783], ["Si", 0.0, 0.6667, 0.4783], ["Si", 0.0, 0.1667, 0.4783], ["C", 0.1667, 0.6667, 0.4648], ["C", 0.3333, 0.0, 0.4648], ["C", 0.1667, 0.1667, 0.4648], ["C", 0.3333, 0.5, 0.4648], ["C", 0.5, 0.8333, 0.4648], ["C", 0.5, 0.3333, 0.4648], ["C", 0.6667, 0.6667, 0.4648], ["C", 0.8333, 0.0, 0.4648], ["C", 0.6667, 0.1667, 0.4648], ["C", 0.8333, 0.5, 0.4648], ["C", 0.0, 0.8333, 0.4648], ["C", 0.0, 0.3333, 0.4648], ["Si", 0.1667, 0.6667, 0.4244], ["Si", 0.3333, 0.0, 0.4244], ["Si", 0.1667, 0.1667, 0.4244], ["Si", 0.3333, 0.5, 0.4244], ["Si", 0.5, 0.8333, 0.4244], ["Si", 0.5, 0.3333, 0.4244], ["Si", 0.6667, 0.6667, 0.4244], ["Si", 0.8333, 0.0, 0.4244], ["Si", 0.6667, 0.1667, 0.4244], ["Si", 0.8333, 0.5, 0.4244], ["Si", 0.0, 0.8333, 0.4244], ["Si", 0.0, 0.3333, 0.4244], ["C", 1.0, 0.5, 0.4111], ["C", 0.1667, 0.8333, 0.4111], ["C", 0.0, 0.0, 0.4111], ["C", 0.1667, 0.3333, 0.4111], ["C", 0.3333, 0.6667, 0.4111], ["C", 0.3333, 0.1667, 0.4111], ["C", 0.5, 0.5, 0.4111], ["C", 0.6667, 0.8333, 0.4111], ["C", 0.5, 1.0, 0.4111], ["C", 0.6667, 0.3333, 0.4111], ["C", 0.8333, 0.6667, 0.4111], ["C", 0.8333, 0.1667, 0.4111], ["Si", 1.0, 0.5, 0.3706], ["Si", 0.1667, 0.8333, 0.3706], ["Si", 0.0, 0.0, 0.3706], ["Si", 0.1667, 0.3333, 0.3706], ["Si", 0.3333, 0.6667, 0.3706], ["Si", 0.3333, 0.1667, 0.3706], ["Si", 0.5, 0.5, 0.3706], ["Si", 0.6667, 0.8333, 0.3706], ["Si", 0.5, 1.0, 0.3706], ["Si", 0.6667, 0.3333, 0.3706], ["Si", 0.8333, 0.6667, 0.3706], ["Si", 0.8333, 0.1667, 0.3706], ["C", 0.1667, 0.6667, 0.3571], ["C", 0.3333, 0.0, 0.3571], ["C", 0.1667, 0.1667, 0.3571], ["C", 0.3333, 0.5, 0.3571], ["C", 0.5, 0.8333, 0.3571], ["C", 0.5, 0.3333, 0.3571], ["C", 0.6667, 0.6667, 0.3571], ["C", 0.8333, 0.0, 0.3571], ["C", 0.6667, 0.1667, 0.3571], ["C", 0.8333, 0.5, 0.3571], ["C", 0.0, 0.8333, 0.3571], ["C", 0.0, 0.3333, 0.3571], ["H", 0.1667, 0.6667, 0.3342], ["H", 0.3333, 0.0, 0.3342], ["H", 0.1667, 0.1667, 0.3342], ["H", 0.3333, 0.5, 0.3342], ["H", 0.5, 0.8333, 0.3342], ["H", 0.5, 0.3333, 0.3342], ["H", 0.6667, 0.6667, 0.3342], ["H", 0.8333, 0.0, 0.3342], ["H", 0.6667, 0.1667, 0.3342], ["H", 0.8333, 0.5, 0.3342], ["H", 0.0, 0.8333, 0.3342], ["H", 0.0, 0.3333, 0.3342], ["Si", 0.9965, 0.5011, 0.9999], ["Si", 0.1653, 0.8311, 0.9993], ["Si", 0.9881, 0.992, 0.9988], ["Si", 0.1667, 0.3413, 0.9997], ["Si", 0.3307, 0.6655, 0.9989], ["Si", 0.3226, 0.1611, 0.9983], ["Si", 0.5043, 0.4993, 0.0016], ["Si", 0.6672, 0.8384, 0.9992], ["Si", 0.5008, 0.0096, 0.9966], ["Si", 0.6656, 0.3322, 0.0019], ["Si", 0.8314, 0.6628, 0.0014], ["Si", 0.8383, 0.1745, 0.999], ["C", 0.167, 0.6649, 0.0139], ["C", 0.3299, 0.0006, 0.0127], ["C", 0.1576, 0.1652, 0.0113], ["C", 0.3373, 0.5019, 0.013], ["C", 0.4978, 0.8355, 0.0106], ["C", 0.4932, 0.3271, 0.0135], ["C", 0.667, 0.6705, 0.0136], ["C", 0.8305, 0.001, 0.0135], ["C", 0.6681, 0.1679, 0.0132], ["C", 0.83, 0.4988, 0.0151], ["C", 0.9967, 0.8318, 0.0131], ["C", 0.0026, 0.3376, 0.0144], ["Si", 0.1672, 0.6666, 0.0536], ["Si", 0.3335, 0.0005, 0.053], ["Si", 0.1645, 0.1661, 0.0529], ["Si", 0.3341, 0.5007, 0.0536], ["Si", 0.4995, 0.8341, 0.0525], ["Si", 0.4982, 0.3311, 0.0538], ["Si", 0.667, 0.6681, 0.0539], ["Si", 0.8331, 0.0006, 0.0536], ["Si", 0.6672, 0.1669, 0.0534], ["Si", 0.8334, 0.4998, 0.0544], ["Si", 0.9997, 0.8332, 0.0536], ["Si", 0.0006, 0.3343, 0.0539], ["C", 0.1667, 0.5, 0.0672], ["C", 0.3333, 0.8333, 0.0672], ["C", 0.1667, 1.0, 0.0672], ["C", 0.3333, 0.3333, 0.0672], ["C", 0.5, 0.6667, 0.0672], ["C", 0.5, 0.1667, 0.0672], ["C", 0.6667, 0.5, 0.0672], ["C", 0.8333, 0.8333, 0.0672], ["C", 0.6667, 1.0, 0.0672], ["C", 0.8333, 0.3333, 0.0672], ["C", 0.0, 0.6667, 0.0672], ["C", 0.0, 0.1667, 0.0672], ["Si", 0.1667, 0.5, 0.1077], ["Si", 0.3333, 0.8333, 0.1077], ["Si", 0.1667, 1.0, 0.1077], ["Si", 0.3333, 0.3333, 0.1077], ["Si", 0.5, 0.6667, 0.1077], ["Si", 0.5, 0.1667, 0.1077], ["Si", 0.6667, 0.5, 0.1077], ["Si", 0.8333, 0.8333, 0.1077], ["Si", 0.6667, 1.0, 0.1077], ["Si", 0.8333, 0.3333, 0.1077], ["Si", 0.0, 0.6667, 0.1077], ["Si", 0.0, 0.1667, 0.1077], ["C", 0.1667, 0.6667, 0.1212], ["C", 0.3333, 0.0, 0.1212], ["C", 0.1667, 0.1667, 0.1212], ["C", 0.3333, 0.5, 0.1212], ["C", 0.5, 0.8333, 0.1212], ["C", 0.5, 0.3333, 0.1212], ["C", 0.6667, 0.6667, 0.1212], ["C", 0.8333, 0.0, 0.1212], ["C", 0.6667, 0.1667, 0.1212], ["C", 0.8333, 0.5, 0.1212], ["C", 0.0, 0.8333, 0.1212], ["C", 0.0, 0.3333, 0.1212], ["Si", 0.1667, 0.6667, 0.1615], ["Si", 0.3333, 0.0, 0.1615], ["Si", 0.1667, 0.1667, 0.1615], ["Si", 0.3333, 0.5, 0.1615], ["Si", 0.5, 0.8333, 0.1615], ["Si", 0.5, 0.3333, 0.1615], ["Si", 0.6667, 0.6667, 0.1615], ["Si", 0.8333, 0.0, 0.1615], ["Si", 0.6667, 0.1667, 0.1615], ["Si", 0.8333, 0.5, 0.1615], ["Si", 0.0, 0.8333, 0.1615], ["Si", 0.0, 0.3333, 0.1615], ["C", 1.0, 0.5, 0.1749], ["C", 0.1667, 0.8333, 0.1749], ["C", 0.0, 0.0, 0.1749], ["C", 0.1667, 0.3333, 0.1749], ["C", 0.3333, 0.6667, 0.1749], ["C", 0.3333, 0.1667, 0.1749], ["C", 0.5, 0.5, 0.1749], ["C", 0.6667, 0.8333, 0.1749], ["C", 0.5, 1.0, 0.1749], ["C", 0.6667, 0.3333, 0.1749], ["C", 0.8333, 0.6667, 0.1749], ["C", 0.8333, 0.1667, 0.1749], ["Si", 1.0, 0.5, 0.2153], ["Si", 0.1667, 0.8333, 0.2153], ["Si", 0.0, 0.0, 0.2153], ["Si", 0.1667, 0.3333, 0.2153], ["Si", 0.3333, 0.6667, 0.2153], ["Si", 0.3333, 0.1667, 0.2153], ["Si", 0.5, 0.5, 0.2153], ["Si", 0.6667, 0.8333, 0.2153], ["Si", 0.5, 1.0, 0.2153], ["Si", 0.6667, 0.3333, 0.2153], ["Si", 0.8333, 0.6667, 0.2153], ["Si", 0.8333, 0.1667, 0.2153], ["C", 0.1667, 0.6667, 0.2288], ["C", 0.3333, 0.0, 0.2288], ["C", 0.1667, 0.1667, 0.2288], ["C", 0.3333, 0.5, 0.2288], ["C", 0.5, 0.8333, 0.2288], ["C", 0.5, 0.3333, 0.2288], ["C", 0.6667, 0.6667, 0.2288], ["C", 0.8333, 0.0, 0.2288], ["C", 0.6667, 0.1667, 0.2288], ["C", 0.8333, 0.5, 0.2288], ["C", 0.0, 0.8333, 0.2288], ["C", 0.0, 0.3333, 0.2288], ["H", 0.1667, 0.6667, 0.2517], ["H", 0.3333, 0.0, 0.2517], ["H", 0.1667, 0.1667, 0.2517], ["H", 0.3333, 0.5, 0.2517], ["H", 0.5, 0.8333, 0.2517], ["H", 0.5, 0.3333, 0.2517], ["H", 0.6667, 0.6667, 0.2517], ["H", 0.8333, 0.0, 0.2517], ["H", 0.6667, 0.1667, 0.2517], ["H", 0.8333, 0.5, 0.2517], ["H", 0.0, 0.8333, 0.2517], ["H", 0.0, 0.3333, 0.2517], ["P", 0.6149, 0.9495, 0.8764], ["O", 0.6687, 0.0132, 0.6652], ["O", 0.1516, 0.21, 0.9252], ["O", 0.1463, 0.9787, 0.9231], ["O", 0.2041, 0.8503, 0.7179], ["P", 0.7748, 0.3882, 0.7408], ["O", 0.4763, 0.8538, 0.8583], ["P", 0.196, 0.8866, 0.903], ["O", 0.9425, 0.8192, 0.6627], ["N", 0.8696, 0.0093, 0.7417], ["P", 0.03, 0.1343, 0.7515], ["Mg", 0.5038, 0.4032, 0.8938], ["O", 0.0224, 0.3986, 0.8102], ["O", 0.1474, 0.5026, 0.9233], ["O", 0.3373, 0.1851, 0.6225], ["O", 0.6846, 0.8515, 0.9632], ["Mg", 0.5675, 0.5096, 0.7428], ["O", 0.0023, 0.5013, 0.621], ["O", 0.0479, 0.7864, 0.7698], ["O", 0.5821, 0.5053, 0.6764], ["N", 0.314, 0.2872, 0.6731], ["O", 0.3852, 0.504, 0.9258], ["O", 0.6418, 0.2279, 0.7448], ["O", 0.3252, 0.8942, 0.9171], ["N", 0.8444, 0.8486, 0.789], ["O", 0.6215, 0.2445, 0.7981], ["O", 0.4752, 0.5059, 0.6198], ["P", 0.2512, 0.7391, 0.7136], ["P", 0.9284, 0.9569, 0.8175], ["Mg", 0.9764, 0.246, 0.9297], ["O", 0.9059, 0.5274, 0.6738], ["O", 0.5366, 0.4965, 0.9667], ["O", 0.5097, 0.0414, 0.9637], ["Mg", 0.0515, 0.7821, 0.8557], ["O", 0.3275, 0.7231, 0.7405], ["O", 0.8812, 0.6226, 0.8097], ["Mg", 0.4397, 0.8586, 0.7744], ["O", 0.402, 0.4781, 0.7143], ["O", 0.0707, 0.2576, 0.7296], ["P", 0.7451, 0.7561, 0.8866], ["O", 0.6225, 0.2494, 0.8887], ["Mg", 0.9146, 0.1448, 0.7013], ["N", 0.4643, 0.1549, 0.6674], ["P", 0.6763, 0.006, 0.6336], ["O", 0.0223, 0.1979, 0.7825], ["Mg", 0.2251, 0.4789, 0.7336], ["O", 0.3195, 0.6441, 0.9629], ["O", 0.5876, 0.971, 0.9063], ["P", 0.3348, 0.1695, 0.6565], ["P", 0.9739, 0.4619, 0.6932], ["O", 0.8053, 0.6319, 0.966], ["P", 0.7588, 0.2651, 0.8754], ["O", 0.8843, 0.3046, 0.8967], ["P", 0.4255, 0.446, 0.6834], ["O", 0.6405, 0.9042, 0.7736], ["O", 0.5378, 0.0008, 0.6208], ["P", 0.3391, 0.7192, 0.84], ["O", 0.68, 0.7242, 0.7458], ["O", 0.349, 0.6519, 0.6198], ["O", 0.8722, 0.4352, 0.7659], ["O", 0.2128, 0.9471, 0.8735], ["Mg", 0.1094, 0.6599, 0.941], ["O", 0.1953, 0.6802, 0.8554], ["N", 0.1919, 0.3697, 0.6222], ["O", 0.1832, 0.3769, 0.9647], ["P", 0.0147, 0.9741, 0.6547], ["Mg", 0.8334, 0.4048, 0.8082], ["O", 0.726, 0.487, 0.7291], ["Mg", 0.0705, 0.4933, 0.8807], ["O", 0.8245, 0.374, 0.8513], ["O", 0.6782, 0.8716, 0.6211], ["O", 0.3819, 0.3694, 0.8598], ["O", 0.1539, 0.8159, 0.966], ["O", 0.3893, 0.2069, 0.9159], ["P", 0.8185, 0.9162, 0.9423], ["O", 0.6678, 0.3568, 0.9666], ["O", 0.8516, 0.3527, 0.7151], ["P", 0.5312, 0.2095, 0.7715], ["O", 0.4791, 0.3142, 0.7638], ["Mg", 0.0042, 0.6867, 0.6437], ["O", 0.1435, 0.0917, 0.7538], ["O", 0.8155, 0.1451, 0.6206], ["O", 0.6118, 0.6162, 0.8825], ["O", 0.3517, 0.7833, 0.6876], ["P", 0.1229, 0.3584, 0.7965], ["Mg", 0.7076, 0.4714, 0.6507], ["P", 0.2435, 0.1447, 0.9309], ["O", 0.9835, 0.3375, 0.6779], ["O", 0.3503, 0.7889, 0.8114], ["O", 0.9664, 0.0692, 0.669], ["O", 0.715, 0.8807, 0.874], ["Mg", 0.2086, 0.9561, 0.7518], ["O", 0.2256, 0.4547, 0.7739], ["Mg", 0.5042, 0.0849, 0.9231], ["O", 0.1565, 0.3866, 0.8676], ["P", 0.269, 0.5061, 0.942], ["O", 0.4145, 0.0456, 0.7681], ["O", 0.7763, 0.7845, 0.9212], ["P", 0.2853, 0.4228, 0.8489], ["P", 0.3377, 0.5085, 0.6317], ["O", 0.3664, 0.5386, 0.6642], ["O", 0.8658, 0.19, 0.9658], ["O", 0.0697, 0.7254, 0.9036], ["P", 0.6704, 0.4931, 0.9534], ["O", 0.1687, 0.8235, 0.6216], ["N", 0.1202, 0.5676, 0.7088], ["P", 0.9534, 0.7672, 0.7947], ["O", 0.6683, 0.3294, 0.6212], ["O", 0.7087, 0.1017, 0.8611], ["Mg", 0.4638, 0.9746, 0.6745], ["O", 0.2878, 0.1501, 0.9637], ["O", 0.215, 0.3294, 0.8193], ["Mg", 0.998, 0.3326, 0.6379], ["O", 0.881, 0.7845, 0.8724], ["O", 0.9473, 0.9497, 0.9636], ["O", 0.8531, 0.0383, 0.9232], ["N", 0.0344, 0.8909, 0.8204], ["O", 0.0038, 0.001, 0.6215], ["O", 0.6687, 0.4836, 0.9223], ["N", 0.3732, 0.5907, 0.8389], ["P", 0.7496, 0.8685, 0.7609], ["O", 0.1802, 0.0281, 0.6605], ["O", 0.9882, 0.5031, 0.9663], ["O", 0.8216, 0.6358, 0.6216]]}, "definitions": "The barrier for holes is the channel's valence edge less the insulator's, and that for electrons is the insulator's conduction edge less the channel's. By our own rule, the glass's valence edge passes over one filled level for every 20 anions, which in oxides usually puts it 0.2 to 0.7 eV under the highest, and with nitrogen can put it further. Its conduction edge passes over up to as many empty levels that are spread over fewer than ten atoms.", "run_times": ["r²SCAN and HSE06 on the channel's crystal (8 atoms): 8 s on 16 vCPUs (Intel Xeon).", "melt, quench and vibrations of the glass with PET-MAD, 6 runs (118 atoms): 2,331 to 2,691 s each on 4 vCPUs (AMD EPYC).", "r²SCAN relaxation of the glass in the DFT code, 5 runs (118 atoms): 237 to 1,331 s each on 16 vCPUs (Intel Xeon).", "levels of the glass in the DFT code, once with HSE06 and twice with dielectric-dependent PBE0, 5 runs (118 atoms): 442 to 679 s each on 16 vCPUs (Intel Xeon).", "r²SCAN relaxation of the glass in the DFT code, with no result: 1,671 s on 16 vCPUs (Intel Xeon).", "melt and quench of the insulator on the channel with PET-MAD, 10 runs (292 atoms): 684 to 2,014 s each on 16 vCPUs (AMD EPYC, Intel Xeon).", "r²SCAN relaxation of the stack in the DFT code, 10 runs (388 atoms): 291 to 726 s each on 16 vCPUs (AMD EPYC, Intel Xeon)."]}